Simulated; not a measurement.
{"formula": "DyZn5", "space_group": "P6/mmm", "property": "surface energy and work function", "of": {"face": "(0 0 0 1)", "terminations": ["3 Zn, with DyZn2 at 2.06 Å beneath it as cut", "DyZn2, with 3 Zn at 2.06 Å beneath it as cut"]}, "method": {"name": "r²SCAN on a slab", "program": "our DFT code", "known_error": "In our r²SCAN tests, work functions were 0.2 eV too low on average and up to 0.7 (37 faces of 16 crystals), and five elements' mean surface energies within 21% of measurement; compounds' are untested."}, "notes": ["The surface stress is rough: in our test on one face of a metal, it went from 0.8 to 1.9 N/m with the mesh and the thickness.", "The cut breaks 25.1 Dy–Zn (3.34 Å) and 25.1 Zn–Zn (2.56 Å) bonds per nm², for the two new faces together.", "The slab's two sides differ, so its energy and stress are their means, and any pair of numbers is in the order of the terminations.", "The slab is bare and stoichiometric. A learned potential (PET-OMat) chose its cut and starting positions, from which r²SCAN relaxed it, with its middle held. A reconstruction may have been missed, and no other thickness was tried.", "The remaining notes are on the crystal's structure and ground state.", "Dy is calculated as trivalent, with its 4f electrons held in the core, so their moment and levels are left out. Its PAW file is pslibrary's, regenerated with an added f projector that was set by agreement with VASP."], "caution": "The crystal's structure or ground state is in some doubt; see the notes after the results.", "structure": {"cell": {"a": 5.257, "c": 4.123}, "sites": [["Dy", "1a", 0, 0, 0], ["Zn", "2c", "1/3", "2/3", 0], ["Zn", "3g", 0.5, 0, 0.5]], "relaxed_in": "r²SCAN", "starting_structure": "a calculated one from the Materials Project", "slab": {"atoms": 24, "thickness_A": 16.5, "surface_cell": {"a": 5.26, "b": 5.26, "gamma": 120.0}}}, "values": {"mean_surface_energy_J_per_m2": 1.32, "work_function_eV": [4.8, 4.29], "mean_tensile_surface_stress_averaged_over_directions_N_per_m": 2.9, "outer_atoms_move_out_from_slab_middle_A": [{"Zn": 0.17}, {"Dy": -0.19, "Zn": 0.18}]}, "ground_state": {"method": "r²SCAN", "program": "our DFT code", "energy_above_hull_meV_per_atom": 0, "magnetic_order_without_4f_moments": "none"}, "notes_on_the_results": {"notes": ["The remaining notes are on the crystal's structure and ground state.", "Learned potentials relaxed some other structures of this formula and put them higher, and DFT didn't calculate them, so one may still be lower."]}, "run_times": {"this_property": ["The learned potential PET-OMat, first guess at the structure, which DFT may not use (6 atoms): 8 s on 4 vCPUs (AMD EPYC).", "The learned potential PET-OMat, screening and relaxations of candidate slabs, 3 runs (at most 112 atoms): from 45 s (1 face) to 5.3 min (12 faces) on 16 vCPUs, summing to 6.8 min.", "Our DFT code, r²SCAN relaxation in a fixed cell, 5 runs (cell with vacuum): from 18 s (24 atoms, 49 k-points, 5 steps) to 2.0 min (60 atoms, 24 k-points, 6 steps) on 16 vCPUs (AMD EPYC), summing to 4.1 min.", "Our DFT code, r²SCAN single point, 7 runs: from 21 s (24 atoms, 121 k-points, cell with vacuum) to 3.0 min (60 atoms, 54 k-points, cell with vacuum) on 16 vCPUs (AMD EPYC), summing to 7.6 min.", "Our DFT code, r²SCAN single point, 3 runs (6 atoms): from 13 s (1,936 k-points) to 43 s (2,310 k-points) on 4 vCPUs (AMD EPYC), summing to 83 s.", "Together these used 5.0 vCPU-hours.", "These runs were for 5 cuts of its faces together."]}}